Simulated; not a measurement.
{"formula": "LaTaON2", "space_group": "Fmmm", "property": "large polarons", "method": {"name": "r²SCAN, by Fröhlich's model and Feynman's solution of it, from the band masses, the Born charges and the vibrations at Γ", "program": "dft", "known_error": "In our tests on six simple semiconductors and halides, the electrons' coupling lay within 20% of the value that follows from measurements in five (listed by Devreese, arXiv:cond-mat/0004497) and was half of it in CuCl (whose measured phonon we took from memory), and holes, edges of d or f bands and compounds of Pb, Bi or Po weren't tested."}, "notes": ["Spin–orbit coupling is left out. Where the edge is made of the p, d or f levels of Ta, it can change a mass severalfold, and the other values change with the mass.", "Masses are in electron masses, at the polar phonons' energy from each band edge, and α is the Fröhlich coupling. The model leaves out short-range forces, which can trap a carrier whatever its α.", "Here k is in the reciprocal vectors of the cell that is given."], "caution": "Some of these results are doubtful; see the notes after them.", "structure": {"cell": {"a": 7.911, "b": 8.031, "c": 8.268}, "sites": [["La", "8i", 0, 0, 0.2459], ["Ta", "8e", 0.25, 0.25, 0], ["O", "8h", 0, 0.3103, 0], ["N", "8f", 0.25, 0.25, 0.25], ["N", "8g", 0.1901, 0, 0]], "relaxed_in": "r²SCAN", "starting_structure": "a calculated one from the Materials Project"}, "values": {"electron_frohlich_coupling": null, "electron_polaron_binding_meV": null, "electron_polaron_mass_m_e": null, "hole_frohlich_coupling": null, "hole_polaron_binding_meV": null, "hole_polaron_mass_m_e": null, "mean_longitudinal_polar_phonon_meV": null}, "ground_state": {"method": "r²SCAN", "program": "dft", "energy_above_hull_meV_per_atom": 50, "magnetic_order": "none"}, "notes_on_the_results": {"notes": ["A vibration at Γ is imaginary, at 205i cm⁻¹, so the crystal would distort. That vibration's kinetic energy is 66% N, 23% Ta and 11% O.", "ε∞ is 10.07. What follows is for the undistorted crystal, and leaves out any vibration that stays imaginary with the long wave's own field. By the others, 1/ε∞ − 1/ε₀, as a mean over directions, is 0.110. The longitudinal polar modes that screen most lie between 56 and 92 meV. Of all this, only ε∞ counts as a value.", "Electrons, at the zone-boundary point k = (0, 1, 0): the conductivity mass is 0.40, and α uses ⟨√m⟩² = 0.52. Summed over the polar modes, α is 1.12, and with a mean phonon of 70 meV the length √(ħ/2mω) is 10.3 Å. The polaron is bound by 78.9 meV, and its mass is 0.53. With the band's anisotropy, the coupling is taken to add to the polaron's mass as α = 1.47 would in a round band. By direction and band, the masses run from about 0.21 to 4.2 or more, so one mass stands for them only roughly. None of these numbers for the electrons counts as a value, since the crystal would distort.", "Holes, at Γ: the conductivity mass is 0.35, and α uses ⟨√m⟩² = 0.42. Summed over the polar modes, α is 1.05, and with a mean phonon of 69 meV the length √(ħ/2mω) is 11.5 Å. The polaron is bound by 73.4 meV, and its mass is 0.44. With the band's anisotropy, the coupling is taken to add to the polaron's mass as α = 1.29 would in a round band. By direction and band, the masses run from about 0.19 to 1.9 or more, so one mass stands for them only roughly. None of these numbers for the holes counts as a value, since the crystal would distort, and since in r²SCAN another valley at the zone-boundary point k = (1, 0, 0), or a flat stretch of the band, lies within 0.05 eV of their edge, and the model leaves that out.", "With so narrow a calculated gap, ε∞ and a light band's mass can be far off, and the polarons' values with them.", "The remaining notes are on the crystal's structure and ground state.", "The crystal's relaxation began in space group C2/m with 10 atoms in the primitive cell, and ended within 0.03 Å of the higher symmetry of space group Fmmm.", "The crystal lies 50 meV per atom above another structure of this formula, one from OQMD in space group P1.", "At its size, the gap in r²SCAN is typically 20 to 40% too narrow, by our tests, and can be under half the real one."]}, "run_times": {"this_property": ["r²SCAN DFPT Γ-point phonons, permittivity and Born charges with their ground state (10 atoms, 192 k-points, 9×9×9 k-mesh for the density and further k-points of its own for the field's response): 93 s on 16 vCPUs (AMD EPYC).", "r²SCAN single point with band energies, 7 runs (10 atoms, 4×4×4 k-mesh): from 4 s (bands at 10 k-points) to 8 s (bands at 105 k-points) on 4 vCPUs (AMD EPYC), summing to 36 s.", "Together these used 27 vCPU-minutes."]}}